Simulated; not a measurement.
{"formula": "Pb3SnTe4", "space_group": "P4/mmm", "property": "Seebeck coefficient against doping and temperature", "of": {"carriers": "electrons"}, "method": {"name": "Boltzmann equation at a constant relaxation time, on HSE06's bands with spin–orbit coupling, as our own script fitted them to its levels and r²SCAN's", "program": "The DFT code and BoltzTraP2 26.3.1", "known_error": "In our tests on five undoped semimetals at 300 K, it had the wrong sign in two, and missed the measured coefficients by 8 to 79 μV/K, while it gave another, Fe₂VAl, a false gap of about 1 eV. In later tests with the DFT code on ScAs and WSi₂, whose bands overlap by over 1 eV, it had the right signs, and missed their small coefficients by up to 7 μV/K. In our tests on 16 doped crystals with gaps under 1 eV in r²SCAN, it missed 66 measured coefficients by 20 μV/K in the median, and nine in ten by under 70."}, "notes": ["BoltzTraP2 interpolated the bands from 233 k-points that symmetry leaves distinct, and misses further points near the edges by about 2 meV.", "The undoped values hang on the gap, and the coefficient above all on the assumption that electrons and holes have the same relaxation time.", "Each mass is that of one parabolic band with as many electrons and the same conductivity or Seebeck coefficient. Those are of the electrons alone, and count the undoped crystal's own among them.", "The values without an axis are for grains of all orientations side by side.", "While one sign of carrier conducts, the coefficient depends on how the relaxation time changes with energy, and not on its length. The second set of values has scattering in proportion to the density of states, which in doped crystals missed measurements by more, nearly always falling short, and sometimes had the wrong sign.", "Doping only moves the Fermi level in the static crystal's bands, which is crude at 10²¹ per cm³. Phonon drag and polarons are left out, and whether the crystal can be so doped or so heated isn't calculated.", "The remaining notes are on the crystal's structure and ground state.", "Without spin–orbit coupling, the gap in r²SCAN+rVV10 of a compound of Pb, Bi or Po can be far wider than the real one, as it is in PbTe and Bi₂Te₃.", "With spin–orbit coupling a gap in r²SCAN+rVV10 is usually too narrow, so it needn't be nearer the real one than the gap without."], "caution": "Some of these results are doubtful; see the notes after them.", "values": {"net_doping_per_cm3": [1e+18, 1e+19, 1e+20, 1e+21], "seebeck_coefficient_microvolt_per_K": {"300 K": [-118, -99, -47, null], "600 K": [-51, -132, -95, null], "900 K": [-28, -82, -136, null]}, "seebeck_coefficient_with_scattering_by_density_of_states_microvolt_per_K": {"300 K": [-113, -47, 5, null], "600 K": [-65, -69, 2, null], "900 K": [-55, -56, -14, null]}, "seebeck_coefficient_by_axis_microvolt_per_K": {"a": {"300 K": [-127, -100, -45, null], "600 K": [-58, -133, -93, null], "900 K": [-29, -82, -135, null]}, "c": {"300 K": [-100, -98, -50, null], "600 K": [-38, -131, -99, null], "900 K": [-25, -81, -139, null]}}, "conductivity_over_relaxation_time_1e18_per_ohm_m_s": {"300 K": [0.75, 3.6, 19, null], "600 K": [2.3, 3.6, 18, null], "900 K": [5.1, 5.6, 17, null]}, "conductivity_over_relaxation_time_by_axis_1e18_per_ohm_m_s": {"a": {"300 K": [0.77, 3.7, 19, null], "600 K": [2.3, 3.7, 18, null], "900 K": [5.2, 5.7, 17, null]}, "c": {"300 K": [0.71, 3.2, 19, null], "600 K": [2.3, 3.4, 18, null], "900 K": [5.0, 5.5, 17, null]}}, "undoped_seebeck_coefficient_microvolt_per_K": {"300 K": -40, "600 K": -32, "900 K": -21}, "undoped_seebeck_coefficient_with_scattering_by_density_of_states_microvolt_per_K": {"300 K": -58, "600 K": -59, "900 K": -55}, "undoped_seebeck_coefficient_by_axis_microvolt_per_K": {"a": {"300 K": -54, "600 K": -39, "900 K": -22}, "c": {"300 K": -11, "600 K": -18, "900 K": -18}}, "undoped_conductivity_over_relaxation_time_1e18_per_ohm_m_s": {"300 K": 0.63, "600 K": 2.3, "900 K": 5.1}, "undoped_conductivity_over_relaxation_time_by_axis_1e18_per_ohm_m_s": {"a": {"300 K": 0.63, "600 K": 2.3, "900 K": 5.1}, "c": {"300 K": 0.62, "600 K": 2.2, "900 K": 5.0}}, "undoped_carriers_of_each_sign_per_cm3": {"300 K": 9.2e+17, "600 K": 4.4e+18, "900 K": 1.4e+19}, "fermi_level_above_the_conduction_band_bottom_eV": {"300 K": [-0.02, 0.07, 0.27, null], "600 K": [-0.02, 0.04, 0.25, null], "900 K": [0.0, 0.03, 0.22, null]}, "conductivity_mass_in_electron_masses": {"300 K": [0.072, 0.079, 0.15, null], "600 K": [0.09, 0.097, 0.15, null], "900 K": [0.12, 0.12, 0.16, null]}, "seebeck_mass_in_electron_masses": {"300 K": [0.17, 0.17, 0.34, null], "600 K": [0.19, 0.2, 0.36, null], "900 K": [0.26, 0.27, 0.41, null]}, "highest_power_factor_over_relaxation_time_1e10_W_per_m_K2_s": {"300 K": 7.0, "600 K": 26, "900 K": 55}, "doping_at_that_power_factor_per_cm3": {"300 K": 5e+20, "600 K": 5e+20, "900 K": 6e+20}, "seebeck_coefficient_at_that_power_factor_microvolt_per_K": {"300 K": -33, "600 K": -62, "900 K": -88}, "with_a_coefficient_of_at_least_100_microvolt_per_K": {"highest_power_factor_over_relaxation_time_1e10_W_per_m_K2_s": {"300 K": 3.5, "600 K": 15, "900 K": 51}, "doping_at_that_power_factor_per_cm3": {"300 K": 9e+18, "600 K": 7e+19, "900 K": 4e+20}, "seebeck_coefficient_at_that_power_factor_microvolt_per_K": {"300 K": -106, "600 K": -100, "900 K": -101}}, "gap_of_these_bands_eV": 0.06}, "structure": {"cell": {"a": 4.563, "c": 12.904}, "sites": [["Pb", "1a", 0, 0, 0], ["Pb", "2h", 0.5, 0.5, 0.2508], ["Sn", "1b", 0, 0, 0.5], ["Te", "1c", 0.5, 0.5, 0], ["Te", "1d", 0.5, 0.5, 0.5], ["Te", "2g", 0, 0, 0.2534]], "relaxed_in": "r²SCAN+rVV10", "starting_structure": "a calculated one from the Materials Project"}, "ground_state": {"method": "r²SCAN+rVV10", "program": "dft", "energy_above_hull_meV_per_atom": 5, "magnetic_order": "none"}, "notes_on_the_results": {"notes": ["The bands are r²SCAN's, corrected by a fit to HSE06's own levels at 48 k-points. Near the edges the fit misses a point that is left out of it by about 18 meV, on average.", "The bands have a gap of 0.06 eV, against a gap of 0.02 eV in r²SCAN with spin–orbit coupling. A narrow gap or an overlap can change much with the method, and these results with it.", "Within 0.3 eV of their bottom, the conduction bands have minima at a point near k = (0.5, 0.01, 0.03) (2 valleys). Here k is in the reciprocal axes of the conventional cell. Valleys with a barrier of under 15 meV between them count as one.", "The undoped crystal's own electrons and holes change the coefficient by 10 μV/K or more up to 10¹⁸ per cm³ at 300 K, up to 10¹⁹ at 600 K and up to 10¹⁹ at 900 K, and the second set's often at heavier doping and lower temperature too. Those values hang on the gap, and on giving electrons and holes the same relaxation time.", "A null Seebeck coefficient at one doping is where the Fermi level would lie over 0.5 eV beyond the gap, which wasn't calculated.", "The highest power factor is sought among the dopings of 10¹⁷ to 10²¹ per cm³ that give the coefficient the carriers' own sign, and leave the Fermi level within 0.5 eV of the gap. At 600 and 900 K it is still rising at one of those limits. At 300, 600 and 900 K its coefficient is under 100 μV/K in size, so the carriers' own conduction of heat would leave a poor thermoelectric."]}, "run_times": {"this_property": ["r²SCAN single point, 2 runs (8 atoms): 5 s (32 k-points) and 6 s (128 k-points) on 4 vCPUs (AMD EPYC).", "r²SCAN single point with band energies, 2 runs (8 atoms, 100 k-points): 7 s (bands at 4 k-points) and 12 s (bands at 69 k-points) on 4 vCPUs (AMD EPYC).", "r²SCAN+SOC single point with band energies, 7 runs (8 atoms, 100 k-points): from 6 s (bands at 2 k-points) to 57 s (bands at 80 k-points) on 16 vCPUs, summing to 2.5 min.", "Gaussian-process model of a hybrid's correction to the bands, 4 runs: 1 to 2 s each on 4 vCPUs (AMD EPYC), summing to 7 s.", "HSE06+SOC single point with band energies, 3 runs (8 atoms, 16 k-points, light settings): from 91 s to 2.6 min (both of those: bands at 12 k-points) on 16 vCPUs (AMD EPYC), summing to 6.6 min.", "BoltzTraP2, band interpolation and Boltzmann transport (8 atoms, 9 bands, 233 irreducible k-points): 7 s on 4 vCPUs (AMD EPYC).", "BoltzTraP2, band interpolation and search for valleys (8 atoms, 9 bands, 233 irreducible k-points): 6 s on 4 vCPUs (AMD EPYC).", "Together these used 2.5 vCPU-hours."]}}